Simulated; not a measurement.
{"formula": "AgInAlSe4", "space_group": "I-4", "property": "electric field gradients and quadrupole couplings", "method": {"name": "r²SCAN+rVV10", "program": "dft", "known_error": "In our tests on 74 crystals, none a known magnet or with a U, 83 quadrupole couplings lay typically 10% from the measured ones, but small ones can be far off, and in four salts with nearly degenerate d orbitals Fe's Mössbauer splittings were mostly 1.6 to 3 times too large."}, "notes": ["The gradients are for atoms at rest. Vzz is the tensor's principal value of largest size. A coupling is the size of eQVzz/h, for the isotope's tabulated quadrupole moment Q (Stone, IAEA, INDC(NDS)-0833, 2021).", "Spin–orbit coupling is left out, which can move the gradients at and beside In. In our tests it moved some heavy elements' by next to nothing, and Bi's in Bi₂Se₃ by over half.", "The gradients are those of the magnetic state, whose order, uneven filling of the orbitals or slight distortion can give a site a gradient or an asymmetry that the structure's symmetry forbids. Where it makes a site's atoms differ, the largest is given. An NQR line leaves out the hyperfine field of that order, which would split it."], "caution": "Some of these results are doubtful; see the notes after them.", "structure": {"cell": {"a": 5.693, "c": 11.279}, "sites": [["Ag", "2a", 0, 0, 0], ["In", "2b", 0, 0, 0.5], ["Al", "2c", 0, 0.5, 0.25], ["Se", "8g", 0.2398, 0.2585, 0.8551]], "relaxed_in": "r²SCAN+rVV10", "starting_structure": "a calculated one from the Alexandria database"}, "values": {"sites": {"Ag": {"Vzz_1e21_V_per_m2": -0.79, "asymmetry": 0.0}, "In": {"Vzz_1e21_V_per_m2": -4.47, "asymmetry": 0.0, "isotope": "115In", "quadrupole_coupling_size_MHz": 83.5, "highest_NQR_line_MHz": 13.9}, "Al": {"Vzz_1e21_V_per_m2": 0.67, "asymmetry": 0.0, "Vzz_axis": "along c", "isotope": "27Al", "quadrupole_coupling_size_MHz": 2.38, "highest_NQR_line_MHz": 0.713}, "Se": {"Vzz_1e21_V_per_m2": 11.3, "asymmetry": 0.73}}}, "ground_state": {"method": "r²SCAN+rVV10", "program": "dft", "energy_above_hull_meV_per_atom": 104, "magnetic_order": "ferromagnetic", "kind_of_order_is_decided_in_this_method": false}, "notes_on_the_results": {"notes": ["By Löwdin's projections, Al's p orbital along the axis of Vzz holds 0.56 electrons, and the two across it 0.57 each on average. These counts move charge from anions to cations, so they compare only between sites with like neighbours, and to about 0.03 electron. In our tests an imbalance of under 0.2 electron followed the gradient poorly.", "At Ag, In and Se, a coarser mesh of k-points may change the gradient by up to a quarter, or by 0.04 × 10²¹ V/m² where it is small.", "The remaining notes are on the crystal's structure and ground state.", "The magnetic order is undecided, since no order with opposed spins was tried. DFT often gives a metal weak moments that the real one lacks, so this one's may not be real."]}, "run_times": {"this_property": ["r²SCAN+rVV10 single point with electric field gradients, 2 runs (7 atoms, spin-polarised): 54 s (1,024 k-points) and 2.0 min (2,000 k-points) on 16 vCPUs.", "r²SCAN+rVV10 single point (7 atoms, 432 k-points, spin-polarised): 41 s on 16 vCPUs (AMD EPYC).", "Together these used 57 vCPU-minutes."]}}